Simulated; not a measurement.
{"material": "amorphous Ti₅₈Mo₂₄Si₁₂W₆", "nominal_atomic_percent": {"Mo": 24.0, "Si": 12.0, "Ti": 58.0, "W": 6.0}, "how_its_cells_were_made": "The learned potential PET-MAD-S 1.6 cooled 6 melts of about 100 atoms (starting temperature 2100 to 2300 K) at 23 to 26 K/ps, with its pressure corrected to DFT's, to 45% of their starting temperature, and then to 300 K in a few ps. VASP, in r²SCAN at one k-point, without spin, then relaxed each glass's atoms and volume at 0 K. So fast a quench leaves more disorder than a real glass has, and the composition may really crystallise or unmix.", "cell": "Number 3 of 6. One cell's values scatter about the glass's.", "atoms_in_the_cell": {"Mo": 24, "Si": 12, "Ti": 58, "W": 6}, "structure": {"method": "A learned potential's quench, relaxed in r²SCAN by VASP.", "cubic_cell_side_angstrom": 11.766, "positions_angstrom": {"Mo": [[8.88, 1.36, 3.28], [7.07, 9.84, 7.44], [7.68, 1.16, 7.23], [3.39, 4.86, 9.39], [1.42, 11.13, 0.21], [6.72, 5.17, 0.38], [10.77, 0.17, 1.63], [2.29, 5.63, 5.38], [9.48, 2.06, 5.53], [7.81, 6.0, 2.94], [1.8, 10.13, 9.25], [3.61, 1.34, 5.25], [7.23, 2.92, 10.43], [11.53, 2.4, 3.24], [6.13, 10.32, 0.75], [9.83, 8.58, 6.65], [4.3, 9.85, 8.28], [1.97, 3.47, 1.79], [5.93, 4.89, 9.37], [1.28, 5.83, 7.83], [4.18, 2.35, 9.72], [0.92, 1.41, 5.88], [10.07, 7.77, 10.87], [6.44, 9.18, 3.02]], "Si": [[6.17, 9.75, 10.01], [10.64, 9.62, 0.66], [2.0, 3.23, 4.36], [5.48, 11.67, 6.52], [4.58, 6.44, 11.05], [6.37, 4.71, 6.79], [8.91, 1.07, 9.58], [9.78, 2.7, 1.24], [3.83, 11.49, 1.28], [6.7, 0.36, 2.47], [0.1, 9.27, 5.25], [5.59, 4.73, 2.78]], "Ti": [[1.06, 8.67, 11.36], [2.58, 7.45, 9.44], [7.59, 11.08, 4.97], [7.39, 3.79, 4.64], [10.16, 3.44, 10.35], [6.24, 1.59, 4.72], [6.87, 7.68, 11.23], [11.58, 8.36, 8.62], [4.69, 11.08, 3.78], [4.49, 3.93, 5.08], [3.97, 8.91, 11.23], [11.47, 7.23, 1.47], [3.89, 11.5, 10.41], [2.18, 8.33, 6.75], [5.38, 7.61, 8.85], [0.38, 5.31, 3.53], [8.57, 3.66, 7.86], [3.18, 5.52, 2.97], [8.28, 0.86, 0.33], [5.17, 7.16, 1.74], [4.29, 2.29, 2.73], [5.34, 2.49, 7.48], [2.9, 9.24, 2.04], [9.2, 5.41, 0.74], [10.28, 7.81, 3.73], [9.73, 4.16, 3.34], [2.27, 6.38, 0.53], [10.29, 5.83, 8.17], [5.96, 6.38, 4.76], [8.52, 10.25, 11.06], [1.72, 0.65, 2.88], [3.94, 8.06, 4.27], [9.16, 5.71, 5.53], [8.88, 10.46, 2.47], [1.59, 3.84, 10.76], [2.28, 10.49, 4.98], [7.25, 3.04, 1.82], [2.5, 3.2, 7.09], [11.53, 3.93, 5.92], [0.4, 10.87, 7.25], [7.96, 8.32, 4.89], [1.44, 7.75, 3.74], [10.81, 11.55, 4.67], [1.45, 1.23, 9.43], [8.28, 5.71, 9.83], [6.31, 0.4, 9.26], [8.4, 8.12, 1.54], [7.49, 6.88, 7.34], [3.18, 0.26, 7.59], [5.59, 1.42, 0.24], [4.38, 4.14, 0.46], [2.91, 1.75, 0.14], [4.1, 5.99, 7.07], [10.74, 1.52, 7.8], [11.09, 11.01, 10.11], [0.22, 1.75, 0.2], [5.28, 8.95, 6.02], [9.3, 10.99, 7.71]], "W": [[8.49, 8.47, 9.08], [11.6, 6.83, 5.91], [0.25, 3.6, 8.51], [0.34, 9.92, 2.71], [11.61, 4.44, 0.99], [0.14, 6.06, 10.51]]}}, "density": {"method": "The volume that VASP's r²SCAN gave after the learned potential's quench.", "known_error": "Against 31 measured amorphous metals it was 3% high on average, and its root-mean-square error in a change was 9%.", "g_per_cm3": 6.65}, "resistivity": {"method": "Calculated by the Kubo–Greenwood formula, in r²SCAN without spin, by our plane-wave PAW DFT code, at 500 eV on a shifted 3×3×3 mesh. The formula's delta function is broadened to a half-width of 0.1 eV at 1/e of its height. The conductivity is averaged over the axes. The structure is VASP's relaxed one, with no thermal motion, so the temperature enters only by the Fermi function. Spin–orbit coupling, localisation beyond the cell, and a real sample's impurities, voids and surfaces are left out.", "known_error": "It narrowly missed our bar on 93 measured amorphous metals with under 40% of Mn, Fe and Co. It was about 10% low on average, and the root-mean-square error of the logarithm was 26% (32% among films), against 53% for one constant. By a split made afterwards, the 71 that are based on transition metals give 21% against 28%, with 83% of clearly different pairs in the right order, where our bar is 85%. All ten that measure over 300 µΩ cm came out at 0.4 to 0.7 of that. Only one of the 93 held nitrogen, and none was a boride or phosphide of an early transition metal.", "at_300_k_microohm_cm": 155.0, "at_other_broadenings_microohm_cm": {"0.05 eV": 155.0, "0.2 eV": 154.0, "0.4 eV": 147.0}, "notes_on_the_results": {"cautions": ["Among the checked alloys that were calculated at 100 to 200 µΩ cm, one constant did as well as this method (22%), so a small difference from another such alloy may not be real."]}}, "density_of_states": {"method": "Our sums over the same levels, in r²SCAN without spin, by our plane-wave PAW DFT code, each broadened by exp(−x²/s²) with s = 0.15 eV, and counting both spins.", "known_error": "It wasn't checked against measurements. A measured Sommerfeld coefficient is larger than the bare one, by the electrons' coupling to vibrations and spins.", "at_the_fermi_level_per_ev_and_atom": 0.96}, "run_times": ["r²SCAN ground state and Kubo–Greenwood sums in our DFT code (100 atoms): 311 s on 16 vCPUs (AMD EPYC)."]}